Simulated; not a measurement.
{"formula": "Rb6OBr3", "space_group": "R-3c", "property": "Bader charges", "method": {"name": "r²SCAN+rVV10, with Bader's analysis of the density", "program": "our DFT code", "known_error": "In our tests on over 100 crystals, our DFT code's and VASP's mean charges of an element differed by 0.01 e in the median, and by about 0.3 e at most, in perchlorates, where our DFT code's match a calculation with all the electrons."}, "notes": ["A Bader charge is not an oxidation state: in a salt it's usually smaller, and in an alloy it also counts how the atoms share the space.", "Our own script averages the atoms' charges, and gives any maximum of the density on a bond between two like atoms of a non-metal or metalloid to those atoms.", "The remaining notes are on the crystal's structure and ground state.", "r²SCAN+rVV10 can choose the wrong magnetic order, or give one to a crystal that really has none."], "values": {"mean_charges_e": {"Rb": 0.76, "O": -1.5, "Br": -0.87}, "mean_basin_volumes_Å3": {"Rb": 32.4, "O": 19.9, "Br": 49.5}, "electrons_outside_the_atoms_per_formula_unit": 0.42}, "structure": {"cell": {"a": 13.031, "c": 15.804}, "sites": [["Rb", "36f", 0.0264, 0.18, 0.3992], ["O", "6b", 0, 0, 0], ["Br", "18e", 0.3764, 0, 0.25]], "relaxed_in": "r²SCAN+rVV10", "starting_structure": "a calculated one from the Alexandria database"}, "ground_state": {"method": "r²SCAN+rVV10", "program": "our DFT code", "energy_above_hull_meV_per_atom": 12, "magnetic_order": "antiferromagnetic"}, "notes_on_the_results": {"notes": ["The density has maxima away from the nuclei, whose 0.42 electrons per formula unit belong to no atom.", "The basins leave out 6% of the cell, where the density is under 0.001 electrons per bohr³ or belongs to no atom.", "The remaining notes are on the crystal's structure and ground state.", "Each spin is spread over several atoms or lies between them. The spin density's absolute value adds up to 0.89 μB per formula unit, and the moments within atomic spheres, without their signs, to 0.06. The state that counts as parallel spins has a net moment of 0.98 μB per formula unit."]}, "run_times": {"this_property": ["Our DFT code, r²SCAN+rVV10 single point with Bader charges (20 atoms, 128 k-points, spin-polarised): 8.2 min on 4 vCPUs (Intel Xeon)."]}}